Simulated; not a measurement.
{"formula": "Nd2Ni12As7", "space_group": "P-6", "property": "relaxed structure and formation energy", "method": {"name": "r²SCAN", "program": "our DFT code", "known_error": "On compounds of trivalent lanthanides with 4f in the core in our tests, it missed measured volumes by 1.5% and five formation enthalpies by 0.1 eV per atom on average. Its competing phases and elements may have used any of our builds. Put on one zero, their energies agreed within 0.13 meV per atom in nine of ten, but about one magnetic run in fifty ended in another state."}, "notes": ["A learned potential took the relaxation's first steps, and DFT finished it. No distortion of lower symmetry was looked for, except any that an order of spins or orbitals brings, so the crystal may be unstable against one.", "The hull is built from a list of measured and predicted phases of these elements, in the same method. Most of those were relaxed by a learned potential and then loosely by DFT, which in a few left the potential's cell as it was.", "The states at the Fermi level are averaged over about 0.1 eV.", "A label such as Nd1 counts that element's sites, in the structure's order.", "The formation energy is relative to double hcp Nd, ferromagnetic fcc Ni and black As (not its usual form).", "Our list of phases has no other structure of this formula, so none was compared.", "Nd is calculated as trivalent, with its 4f electrons held in the core, so their moment and levels are left out. Its PAW file is pslibrary's, regenerated with an added f projector that was set by agreement with VASP.", "Holding 4f in the core leaves false steps in formation energy from one lanthanide to the next. The energy above the hull mostly cancels these steps. A frozen 4f shell overstates the lanthanides' contraction."], "structure": {"cell": {"a": 9.328, "c": 3.873}, "sites": [["Nd", "1a", 0, 0, 0], ["Nd", "1d", "1/3", "2/3", 0.5], ["Ni", "3j", 0.1007, 0.3913, 0], ["Ni", "3j", 0.3896, 0.2041, 0], ["Ni", "3k", 0.0408, 0.7566, 0.5], ["Ni", "3k", 0.5571, 0.1285, 0.5], ["As", "1e", "2/3", "1/3", 0], ["As", "3j", 0.0682, 0.6257, 0], ["As", "3k", 0.2665, 0.0344, 0.5]], "relaxed_in": "r²SCAN", "before_relaxation": {"source": "a calculated one from the Materials Project", "space_group": "P-6", "cell": {"a": 9.366, "c": 3.868}, "sites": [["Nd", "1a", 0, 0, 0], ["Nd", "1d", "1/3", "2/3", 0.5], ["Ni", "3j", 0.1016, 0.3873, 0], ["Ni", "3j", 0.3899, 0.2067, 0], ["Ni", "3k", 0.0452, 0.7579, 0.5], ["Ni", "3k", 0.5528, 0.1233, 0.5], ["As", "1e", "2/3", "1/3", 0], ["As", "3j", 0.0682, 0.6213, 0], ["As", "3k", 0.2648, 0.0375, 0.5]]}}, "values": {"formation_energy_eV_per_atom": -0.548, "energy_above_hull_meV_per_atom": 3, "band_gap_eV": 0.0, "states_at_fermi_level_per_eV_per_atom": 0.47, "unenhanced_sommerfeld_coefficient_mJ_per_K2_per_mol_of_atoms": 1.12, "density_g_per_cm3": 8.63, "volume_Å3_per_atom": 13.9, "magnetic_order_without_4f_moments": "none", "dimensions_of_bonding": 3, "is_polar": false, "nearest_neighbours_Å": {"Ni–As": 2.24, "Nd–As": 3.01}, "neighbours": {"Nd1": "6 As at 3.04 Å, 12 Ni (9 at 3.15 and 3 at 3.28 Å) and 2 Nd at 3.87 Å [NdAs₆ trigonal prism; 3 more As at 3.85 Å]", "Nd2": "6 As at 3.01 Å, 9 Ni (6 at 3.08 and 3 at 3.23 Å) and 2 Nd at 3.87 Å [NdAs₆ trigonal prism; 3 more As at 3.78 Å]", "Ni1": "4 As (2 at 2.35 and 2 at 2.38 Å), 5 Ni (1 at 2.51, 2 at 2.80 and 2 at 3.03 Å) and 3 Nd (2 at 3.08 and 1 at 3.28 Å) [NiAs₄ tetrahedron, angles 108 to 116°]", "Ni2": "4 As (1 at 2.24, 1 at 2.30 and 2 at 2.40 Å), 7 Ni (1 at 2.51, 2 at 2.68 and 4 at 2.79 Å) and 1 Nd at 3.15 Å [NiAs₄ tetrahedron, angles 95 to 113°]", "Ni3": "4 As (2 at 2.37, 1 at 2.39 and 1 at 2.44 Å), 5 Ni (1 at 2.65, 2 at 2.68 and 2 at 2.80 Å) and 3 Nd (2 at 3.15 and 1 at 3.23 Å) [NiAs₄ tetrahedron, angles 107 to 114°]", "Ni4": "5 As (1 at 2.40, 2 at 2.55 and 2 at 2.67 Å) and 7 Ni (1 at 2.65, 4 at 2.79 and 2 at 2.87 Å)", "As1": "9 Ni (3 at 2.24 and 6 at 2.55 Å)", "As2": "7 Ni (5 at 2.30 to 2.37 and 2 at 2.67 Å) and 2 Nd at 3.01 Å", "As3": "7 Ni at 2.38 to 2.44 Å and 2 Nd at 3.04 Å"}, "lowest_mixture_of_other_formulas": [{"formula": "NdNi5As3", "space_group": "Cmcm", "share_of_atoms": 0.857, "formation_energy_eV_per_atom": -0.601, "structure_is_from": "Alexandria"}, {"formula": "Ni12As5", "space_group": "I4/m", "share_of_atoms": 0.099, "formation_energy_eV_per_atom": -0.224, "structure_is_by_analogy": true}, {"formula": "Ni11As8", "space_group": "P4_12_12", "share_of_atoms": 0.044, "formation_energy_eV_per_atom": -0.309, "structure_is_from": "the Materials Project"}], "energy_above_that_mixture_meV_per_atom": 3}, "notes_on_the_results": {"notes": ["Through its 6 As, each Nd shares faces with 2 Nd, edges with 12 Ni, and corners with 18 Ni. Through their 4 As, Ni1 and Ni3 each share edges with 3 Nd and 5 Ni, and corners with 2 Nd and 14 Ni (Ni–As–Ni 106 to 150°). Through its 4 As, Ni2 shares edges with 1 Nd and 7 Ni, and corners with 4 Nd and 12 Ni (Ni–As–Ni 108 to 150°). Through its 5 As, Ni4 shares edges with 1 Nd and 11 Ni, and corners with 4 Nd and 12 Ni (Ni–As–Ni 106 to 142°).", "The relaxed crystal is itself among the listed phases, one from the Materials Project, and the Materials Project or the COD lists a sample in its space group.", "No lower state came from starting with parallel or opposed spins."]}, "run_times": {"relaxation_and_ground_state": ["The learned potential PET-OMat, first guess at the structure, which DFT may not use (21 atoms): 9 s on 4 vCPUs (AMD EPYC).", "Our DFT code, r²SCAN single point, 3 runs (21 atoms): from 21 s (160 k-points, light settings) to 51 s (54 k-points, spin-polarised) on 4 vCPUs (AMD EPYC), summing to 95 s.", "Our DFT code, r²SCAN single point, 12 runs: from 13 s (21 atoms, 144 k-points, spin-polarised, light settings) to 54 s (42 atoms, 80 k-points, spin-polarised, light settings) on 16 vCPUs, summing to 5.5 min.", "Our DFT code, r²SCAN relaxation (21 atoms, 160 k-points, 5 steps): 24 s on 16 vCPUs (AMD EPYC).", "Our DFT code, r²SCAN single point with band energies (21 atoms, 250 k-points, bands at 113 k-points): 41 s on 16 vCPUs (AMD EPYC).", "Together these used 1.9 vCPU-hours."]}}